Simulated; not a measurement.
{"material": "amorphous SiO₂/largely crystalline HfO₂ with an oxide layer of 50% Dy and 50% Ta", "family": "dipole layers between amorphous silica and largely crystalline hafnia", "design": {"dopant": "Ta", "codopant": "Dy", "share": 50}, "added_cations_1e14_per_cm2": {"Dy": 3.63, "Ta": 3.63}, "method": "Learned potentials made this structure. NEP89 quenched the two films, and PET-MAD relaxed them, and then, with every mass set to 25 u, melted the middle of the stack at 5000 K, held it at 3200 K for 4.5 ps, cooled it to 1400 K in 9 ps and then to 100 K, and relaxed it. r²SCAN in our DFT code at 500 eV (PAW, Γ point, dipole correction) then relaxed it for up to 12 steps, towards 0.12 eV/Å. Atoms tagged 0 stayed where the potentials put them, and those tagged 2 moved as one body. The undoped stacks' and crystalline oxides' values were calculated beforehand in our DFT code, with the same PAW files. A threshold shift is the vacuum step of a blank, which is the same stack with a layer of HfO₂, less this stack's. The learned potential is poor for open 4f shells, so it melted Y in place of Dy, and only the DFT relaxation tells the two apart. There Dy is trivalent, with its 4f electrons held in the core, so their levels are left out of the gap.", "check_against_measurements": "This method missed its check: for six elements, differences between mean shifts were 0.32 V off, where 0.25 was allowed and predicting no change gives 0.44. That supports a large change's direction, and not its size. The other quantities are unchecked. Measured with Dy alone, in other stacks: about −0.25 V from a 1 nm cap, of which an unknown share reached the interface (Van Elshocht et al., Journal of Vacuum Science and Technology B 27, 209, 2009).", "limits": "There is no silicon channel, gate metal or fixed charge, and the layer was put at the interface by hand. The potentials have no explicit long-range electrostatics. PET-MAD's energies favour large dipoles more than r²SCAN's do, so it probably exaggerates differences between layers. The slab's free faces can set its gap. The melt's height is fixed by an assumed volume for each oxide, which the added thickness mostly repeats.", "note": "This is one small glass. Its step scatters from glass to glass by 0.6 to 1.2 V, depending on the layer, so only the mean of many is a prediction. A state's shares are as our DFT code divides it among the atoms, and another division would give other shares.", "caution": "Some of these results are doubtful; see the notes after them.", "zero_of_the_shifts": "The blank only adds HfO₂ to HfO₂, which should shift nothing, yet its vacuum step lies 0.26 ± 0.05 V from that of the stack with no layer, for an unknown cause. So the zero of these shifts is unsure by about that much, and those from the blank were mostly more negative than the measured ones. This layer's mean shift is negative from the blank and positive from the stack with no layer, so the calculation doesn't show which way it moves a threshold.", "threshold_shift_of_all_cells_V": {"mean": -0.116, "standard_error": 0.074, "cells": 128, "mean_from_the_stack_with_no_layer": 0.149}, "r2SCAN": {"vacuum_step_hafnia_less_silica_eV": -1.537, "slab_gap_eV": 4.036, "highest_filled_state_shares": {"O": 0.95, "Si": 0.04, "Hf": 0.0, "Dy": 0.01, "Ta": 0.0}, "lowest_empty_state_shares": {"O": 0.32, "Si": 0.0, "Hf": 0.07, "Dy": 0.02, "Ta": 0.59}, "threshold_shift_V": -0.143, "largest_force_left_eV_per_angstrom": 0.098, "dopants": {"Dy": {"effective_coordination_number": 4.78, "oxygen_bond_angstrom": 2.21, "share_of_its_oxygens_on_Si": 0.5, "share_of_its_oxygens_on_Hf": 0.33}, "Ta": {"effective_coordination_number": 4.93, "oxygen_bond_angstrom": 1.923, "share_of_its_oxygens_on_Si": 0.12, "share_of_its_oxygens_on_Hf": 0.5}}, "Si_O_Si_bridges": 42, "oxygens_on_one_Si": 12, "O_O_bonds": 0}, "structure_from_the_learned_potentials": {"cell_angstrom": [10.5, 10.5, 30.0], "elements": "O O Si O O Si O Si Si O O O Si O O O O O O O O O O Si O O O O O Si Si O Si Si O O O O Si O O O O Si Si O Si Si Si O O Si Si O Si O O O Si O O O Si O Si O O Si O O O Si O O Hf O O O Hf O Hf O O O O O O Hf O O Hf O O O O O Hf O Hf O Hf O Hf O Hf Hf O Hf Hf Hf O Hf O O Hf O O Hf O Hf O Hf O O O O O O O O Hf Hf O Hf O O O O Hf O Hf O O O O O O O O O O O O O Dy O O O O Dy Ta Dy Ta O Dy O Ta Ta", "tags": "101110010000011110111100011001100101111000100010100000101101001000011010121221211211122112111121122211222212222121212122112212211112111222211212111111111111111111111111", "positions_angstrom": [[6.733, 7.199, 11.39], [4.267, 9.809, 8.982], [2.055, 1.185, 11.997], [9.966, 3.208, 13.87], [0.778, 2.189, 11.787], [1.011, 0.326, 6.935], [6.202, 9.382, 7.062], [4.452, 2.076, 13.929], [4.406, 6.244, 7.403], [1.91, 1.123, 5.833], [3.037, 5.492, 7.794], [6.726, 3.792, 5.374], [10.164, 8.204, 6.822], [1.127, 6.496, 10.173], [3.934, 2.365, 15.441], [7.075, 1.487, 11.517], [8.802, 3.407, 11.588], [7.624, 4.59, 7.792], [2.141, 8.882, 10.369], [3.238, 1.914, 12.885], [1.449, 10.39, 12.699], [2.721, 0.91, 10.521], [8.337, 10.475, 8.052], [10.288, 6.881, 9.363], [7.386, 8.302, 9.101], [1.894, 4.047, 9.566], [8.123, 9.404, 11.49], [5.408, 3.419, 7.656], [9.9, 5.67, 8.357], [3.089, 6.374, 12.966], [5.956, 7.271, 12.806], [10.489, 1.35, 7.64], [3.357, 1.663, 6.36], [1.666, 5.076, 10.799], [8.288, 2.269, 6.72], [0.481, 4.702, 11.834], [2.987, 5.332, 11.695], [5.405, 4.71, 15.811], [7.839, 8.084, 10.625], [9.252, 4.658, 5.87], [2.946, 2.609, 7.641], [0.332, 9.541, 6.209], [4.368, 7.325, 12.617], [2.288, 4.052, 7.969], [7.985, 3.82, 6.402], [8.599, 2.178, 9.356], [7.733, 2.672, 10.636], [4.647, 9.438, 7.441], [2.747, 10.094, 9.55], [0.233, 6.815, 6.187], [1.908, 10.267, 8.159], [6.268, 4.406, 8.645], [8.918, 1.454, 7.958], [4.84, 5.424, 6.038], [4.085, 5.758, 15.857], [10.433, 8.205, 8.436], [1.741, 7.191, 13.139], [6.6, 3.739, 10.081], [7.622, 9.087, 7.715], [9.298, 7.301, 10.599], [4.16, 0.255, 6.588], [5.475, 5.844, 8.612], [10.26, 3.331, 12.293], [4.175, 7.852, 7.194], [10.364, 5.351, 6.825], [8.543, 8.26, 6.662], [1.026, 4.237, 6.968], [6.222, 4.533, 14.375], [6.4, 5.937, 13.626], [4.233, 2.712, 5.444], [5.5, 0.766, 13.945], [5.255, 3.833, 6.059], [8.013, 8.232, 19.976], [6.724, 0.784, 24.566], [6.868, 2.467, 20.491], [6.727, 4.283, 24.576], [1.473, 0.782, 24.566], [10.474, 1.691, 16.125], [2.768, 9.524, 24.197], [8.034, 1.676, 16.106], [7.175, 6.135, 20.425], [9.494, 2.532, 22.807], [5.517, 0.917, 20.963], [0.424, 0.768, 20.987], [8.9, 3.868, 17.428], [9.165, 7.784, 24.618], [6.772, 6.03, 22.614], [4.39, 4.313, 19.377], [0.812, 5.679, 18.715], [6.769, 9.534, 22.609], [1.785, 6.052, 20.559], [2.781, 0.492, 20.171], [2.876, 7.992, 20.588], [5.689, 7.709, 21.002], [6.773, 2.54, 22.612], [5.452, 3.361, 13.553], [9.708, 4.285, 19.265], [1.521, 6.028, 22.614], [2.771, 2.528, 24.2], [6.725, 7.785, 24.567], [6.873, 9.791, 20.534], [5.572, 4.263, 20.986], [8.02, 9.53, 24.192], [4.241, 9.526, 22.807], [0.107, 0.782, 23.093], [8.021, 2.53, 24.196], [5.513, 9.511, 19.124], [8.021, 6.031, 24.199], [2.769, 6.026, 24.202], [0.106, 7.781, 23.093], [3.914, 7.778, 24.624], [4.084, 0.452, 18.578], [3.919, 4.276, 24.626], [0.544, 4.317, 15.981], [5.355, 7.778, 23.096], [0.353, 7.672, 20.938], [4.243, 6.028, 22.813], [7.13, 0.022, 12.848], [1.472, 7.778, 24.569], [0.11, 4.281, 23.097], [0.337, 4.413, 20.98], [1.383, 9.478, 20.483], [9.165, 0.778, 24.618], [9.492, 9.532, 22.801], [5.805, 6.035, 19.009], [3.913, 0.773, 24.62], [1.523, 2.538, 22.613], [5.33, 0.51, 16.957], [8.096, 4.11, 20.457], [2.366, 0.603, 17.347], [4.458, 7.695, 19.347], [5.36, 4.28, 23.1], [8.817, 6.133, 19.174], [1.774, 2.338, 20.405], [3.449, 2.568, 18.659], [4.246, 2.53, 22.813], [1.519, 9.529, 22.61], [9.169, 4.279, 24.62], [5.355, 0.778, 23.094], [8.505, 9.442, 17.203], [9.376, 8.032, 18.472], [1.476, 4.28, 24.575], [7.963, 0.872, 20.06], [9.493, 6.031, 22.81], [0.707, 2.858, 18.812], [4.734, 7.196, 16.183], [3.318, 6.028, 19.177], [6.328, 8.672, 13.588], [2.843, 4.123, 20.689], [0.595, 9.038, 18.605], [3.169, 9.591, 15.194], [3.472, 5.603, 14.345], [7.608, 3.948, 14.959], [2.005, 7.394, 16.336], [2.076, 2.699, 16.806], [3.412, 8.992, 18.038], [0.348, 9.611, 15.747], [8.559, 10.387, 14.213], [5.986, 2.95, 18.716], [6.047, 2.495, 16.613], [2.044, 9.346, 16.592], [0.806, 8.572, 11.905], [9.296, 3.235, 15.703], [9.884, 6.901, 16.82], [5.194, 9.27, 15.571], [2.999, 4.969, 16.823], [0.975, 5.957, 16.859], [9.259, 0.113, 15.935]]}, "structure_after_r2SCAN": {"cell_angstrom": [10.5, 10.5, 30.0], "elements": "O O Si O O Si O Si Si O O O Si O O O O O O O O O O Si O O O O O Si Si O Si Si O O O O Si O O O O Si Si O Si Si Si O O Si Si O Si O O O Si O O O Si O Si O O Si O O O Si O O Hf O O O Hf O Hf O O O O O O Hf O O Hf O O O O O Hf O Hf O Hf O Hf O Hf Hf O Hf Hf Hf O Hf O O Hf O O Hf O Hf O Hf O O O O O O O O Hf Hf O Hf O O O O Hf O Hf O O O O O O O O O O O O O Dy O O O O Dy Ta Dy Ta O Dy O Ta Ta", "tags": "101110010000011110111100011001100101111000100010100000101101001000011010121221211211122112111121122211222212222121212122112212211112111222211212111111111111111111111111", "positions_angstrom": [[6.736, 7.223, 11.344], [4.267, 9.809, 8.982], [2.006, 1.229, 11.9], [9.958, 3.156, 13.726], [0.722, 2.202, 11.608], [1.011, 0.326, 6.935], [6.202, 9.382, 7.062], [4.433, 2.128, 13.769], [4.406, 6.244, 7.403], [1.91, 1.123, 5.833], [3.037, 5.492, 7.794], [6.726, 3.792, 5.374], [10.164, 8.204, 6.822], [1.141, 6.51, 10.144], [3.961, 2.413, 15.29], [7.214, 1.57, 11.581], [8.849, 3.601, 11.445], [7.624, 4.59, 7.792], [2.144, 8.885, 10.377], [3.174, 1.984, 12.779], [1.39, 10.458, 12.635], [2.719, 0.922, 10.463], [8.337, 10.475, 8.052], [10.288, 6.881, 9.363], [7.386, 8.302, 9.101], [1.906, 4.051, 9.563], [8.161, 9.418, 11.482], [5.408, 3.419, 7.656], [9.9, 5.67, 8.357], [3.117, 6.416, 12.9], [5.979, 7.301, 12.762], [10.489, 1.35, 7.64], [3.357, 1.663, 6.36], [1.719, 5.112, 10.77], [8.288, 2.269, 6.72], [0.596, 4.731, 11.868], [3.063, 5.402, 11.61], [5.45, 4.711, 15.67], [7.86, 8.103, 10.615], [9.252, 4.658, 5.87], [2.946, 2.609, 7.641], [0.332, 9.541, 6.209], [4.392, 7.379, 12.597], [2.288, 4.052, 7.969], [7.985, 3.82, 6.402], [8.599, 2.178, 9.356], [7.768, 2.739, 10.623], [4.647, 9.438, 7.441], [2.745, 10.085, 9.539], [0.233, 6.815, 6.187], [1.908, 10.267, 8.159], [6.268, 4.406, 8.645], [8.918, 1.454, 7.958], [4.84, 5.424, 6.038], [4.123, 5.74, 15.757], [10.433, 8.205, 8.436], [1.764, 7.222, 13.08], [6.582, 3.74, 10.078], [7.622, 9.087, 7.715], [9.301, 7.294, 10.596], [4.16, 0.255, 6.588], [5.475, 5.844, 8.612], [10.28, 3.378, 12.17], [4.175, 7.852, 7.194], [10.364, 5.351, 6.825], [8.543, 8.26, 6.662], [1.026, 4.237, 6.968], [6.238, 4.526, 14.219], [6.452, 5.959, 13.546], [4.233, 2.712, 5.444], [5.482, 0.828, 13.788], [5.255, 3.833, 6.059], [8.116, 8.276, 19.862], [6.773, 0.865, 24.299], [6.898, 2.519, 20.229], [6.776, 4.364, 24.309], [1.522, 0.863, 24.3], [10.536, 1.745, 16.027], [2.817, 9.605, 23.93], [8.13, 1.732, 16.136], [7.173, 6.153, 20.198], [9.543, 2.612, 22.54], [5.568, 0.972, 20.696], [0.505, 0.851, 20.716], [9.005, 4.082, 17.196], [9.214, 7.864, 24.352], [6.821, 6.111, 22.347], [4.422, 4.384, 19.09], [0.835, 5.793, 18.508], [6.818, 9.614, 22.342], [1.869, 6.121, 20.296], [2.884, 0.55, 19.954], [2.943, 8.065, 20.324], [5.729, 7.752, 20.732], [6.822, 2.621, 22.345], [5.399, 3.429, 13.364], [9.758, 4.328, 19.071], [1.57, 6.109, 22.347], [2.82, 2.608, 23.933], [6.774, 7.866, 24.3], [6.972, 9.853, 20.268], [5.634, 4.379, 20.708], [8.069, 9.611, 23.926], [4.29, 9.607, 22.54], [0.156, 0.862, 22.826], [8.07, 2.61, 23.93], [5.622, 9.557, 18.868], [8.07, 6.111, 23.932], [2.818, 6.106, 23.935], [0.155, 7.861, 22.826], [3.963, 7.858, 24.357], [4.175, 0.508, 18.352], [3.968, 4.357, 24.359], [0.608, 4.369, 15.712], [5.404, 7.859, 22.829], [0.345, 7.774, 20.569], [4.292, 6.109, 22.546], [7.15, 0.043, 12.834], [1.521, 7.858, 24.302], [0.158, 4.362, 22.83], [0.419, 4.487, 20.738], [1.509, 9.58, 20.227], [9.214, 0.859, 24.351], [9.541, 9.613, 22.534], [5.87, 6.092, 18.725], [3.962, 0.853, 24.353], [1.572, 2.618, 22.346], [5.392, 0.556, 16.737], [8.158, 4.11, 20.242], [2.436, 0.646, 17.137], [4.539, 7.747, 19.051], [5.409, 4.361, 22.834], [8.857, 6.151, 19.046], [1.865, 2.412, 20.15], [3.478, 2.601, 18.48], [4.294, 2.611, 22.546], [1.568, 9.609, 22.343], [9.217, 4.36, 24.353], [5.403, 0.859, 22.827], [8.72, 9.504, 17.304], [9.609, 7.991, 18.519], [1.525, 4.361, 24.308], [8.028, 0.96, 19.822], [9.542, 6.111, 22.543], [0.776, 2.936, 18.582], [4.762, 7.167, 16.137], [3.376, 6.108, 18.942], [6.347, 8.69, 13.546], [2.918, 4.214, 20.444], [0.832, 9.102, 18.334], [3.193, 9.584, 14.994], [3.486, 5.61, 14.261], [7.584, 3.827, 14.775], [2.054, 7.41, 16.164], [2.116, 2.75, 16.604], [3.574, 9.061, 17.73], [0.385, 9.678, 15.531], [8.449, 10.385, 14.297], [6.012, 3.007, 18.463], [6.097, 2.529, 16.375], [2.056, 9.39, 16.408], [0.779, 8.614, 11.9], [9.351, 3.245, 15.557], [9.911, 6.994, 16.687], [5.178, 9.244, 15.494], [3.066, 4.94, 16.733], [0.956, 6.013, 16.629], [9.31, 0.135, 15.956]]}, "notes_on_the_results": {"known_limit": "Where our DFT code holds a lanthanide's 4f shell in the core, it uses pslibrary's PAW files with an added f projector. That projector was set by agreement with VASP, so a repeat in VASP isn't wholly independent. "}, "run_times": ["melt and quench of 2 cells with the learned potential PET-MAD, 64 runs (168 atoms): 2,017 to 6,355 s each on 4 vCPUs (AMD EPYC, Intel Xeon).", "r²SCAN relaxation in our DFT code, 128 runs (168 atoms): 111 to 1,017 s each on 16 vCPUs (AMD EPYC, Intel Xeon).", "HSE06 single point in our DFT code, 4 runs (168 atoms): 610 to 1,222 s each on 16 vCPUs (AMD EPYC, Intel Xeon)."]}